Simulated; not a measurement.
{"formula": "C9H5N", "space_group": "P-1", "property": "refractive index and optical absorption", "method": {"name": "r²SCAN+rVV10 by independent particles, moved to HSE06's gap, without excitons, local fields, phonons or spin–orbit coupling", "program": "dft", "known_error": "In our tests on three crystals of molecules or rare-gas atoms the refractive index was 6 to 9% too high, partly because their relaxed cells are denser than the measured ones."}, "notes": ["Local fields, which are strong in a molecule or a molecular ion, would lower the index most along its bonds, and can halve the birefringence.", "The onsets rest on HSE06's gap, which is too narrow in such crystals, and leave out excitons, which lower a real edge and so take back much of that error, or reverse it. In our two tests, that gap lay 0.3 and 0.4 eV above the measured edge of absorption.", "Coordinates of k are in the reciprocal axes of the conventional cell.", "The remaining notes are on the crystal's structure and ground state.", "In a crystal of molecules, the gap in r²SCAN+rVV10 was typically 35 to 45% narrower than by G₀W₀ in our tests."], "values": {"refractive_index_at_long_wavelengths": 1.94, "electronic_permittivity": 3.96, "refractive_index_at_589_nm": 2.04, "refractive_index_at_589_nm_by_polarisation": {"at 29° from a": 1.53, "at 16° from b": 1.81, "at 18° from c": 2.78}, "birefringence_at_long_wavelengths": 1.048, "birefringence_at_589_nm": 1.255, "abbe_number": 12, "onset_of_direct_absorption_at_1_per_μm_eV": 3.94, "onset_above_band_gap_eV": 0.15, "onset_of_direct_absorption_at_10_per_μm_eV": 4.0, "direct_absorption_at_589_nm_per_μm": 0, "efficiency_of_an_ideal_solar_cell_0.5_μm_thick_by_direct_absorption_percent": 0.1}, "structure": {"cell": {"a": 3.731, "b": 8.783, "c": 10.18, "alpha": 104.53, "beta": 93.53, "gamma": 92.66}, "sites": [["C", "2i", 0.0221, 0.3953, 0.193], ["C", "2i", 0.058, 0.1409, 0.2995], ["C", "2i", 0.0778, 0.6029, 0.6779], ["C", "2i", 0.1492, 0.2568, 0.1136], ["C", "2i", 0.1661, 0.1264, 0.1694], ["C", "2i", 0.2596, 0.2495, 0.9823], ["C", "2i", 0.3575, 0.2424, 0.8691], ["C", "2i", 0.4263, 0.7665, 0.3668], ["C", "2i", 0.4683, 0.2361, 0.7442], ["H", "2i", -0.004, 0.501, 0.8456], ["H", "2i", 0.0688, 0.0415, 0.3448], ["H", "2i", 0.1751, 0.4965, 0.6144], ["H", "2i", 0.2645, 0.017, 0.1127], ["H", "2i", 0.3165, 0.7598, 0.4615], ["N", "2i", 0.0619, 0.727, 0.6244]], "relaxed_in": "r²SCAN+rVV10", "starting_structure": "a measured one from the Crystallography Open Database"}, "ground_state": {"method": "r²SCAN+rVV10", "program": "dft", "energy_above_hull_meV_per_atom": 469, "magnetic_order": "none"}, "notes_on_the_results": {"notes": ["Every transition is moved up by 0.74 eV, which makes the least direct gap 3.88 eV, as in HSE06. The band gap in HSE06 is 3.79 eV, and without phonons nothing is absorbed between the two.", "The transition across r²SCAN+rVV10's least direct gap, at the zone-boundary point k = (0, 0.5, 0), is forbidden or nearly so: its Kane energy 2|p|²/m is under 0.01 eV. The first transition at that point whose mean Kane energy is 1 eV or more lies 0.13 eV higher.", "Some polarisation reaches 1 per μm at 3.93 eV, and at 4.03 eV all of them do, a spread of 0.10 eV. The first polarisation lies at 36° from b and the last at 44° from a, 77° apart.", "Up to 11 eV, the mean ε₂, smoothed by 0.1 eV, has peaks of 15 at 4.1 eV, 6.9 at 5.5 eV, 1.5 at 7.5 eV and 1.0 at 8.6 eV.", "The mean indices, the absorption, its onsets and the efficiency are from n and k averaged over the three principal polarisations, whose permittivities are the eigenvalues of the complex tensor. The electronic permittivity is the mean of those eigenvalues in the static limit, and so needn't be the mean index squared."]}, "run_times": {"this_property": ["HSE06 single point with band energies (30 atoms, 20 k-points, bands at 9 k-points): 24 s on 16 vCPUs (Intel Xeon).", "r²SCAN+rVV10 single point with independent-particle optics (30 atoms, 72 k-points, 122 bands, k·p interpolation between the k-points): 41 s on 16 vCPUs (Intel Xeon).", "r²SCAN+rVV10 single point with independent-particle optics (30 atoms, 72 k-points, 1 k-point for the optics, 44 empty bands): 18 s on 16 vCPUs (Intel Xeon).", "Together these used 22 vCPU-minutes."]}}